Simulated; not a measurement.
{"formula": "SnSbO4", "space_group": "Cmmm", "property": "band gap under pressure", "method": {"name": "r²SCAN, from cells of slightly less and more volume with the shape and atoms relaxed, at 0 K", "program": "dft", "known_error": "In our tests of r²SCAN on nine mostly stiff crystals without moments, the gap's dE/d ln V was on average 1.0 eV from the measured one and its dE/dP 7 meV per GPa, though a soft crystal's error per GPa can be many times that."}, "notes": ["The slopes leave out spin–orbit coupling, which can change them."], "values": {"gap_slope_with_pressure_meV_per_GPa": 9.0, "gap_slope_with_log_volume_eV": -1.64, "least_direct_gap_slope_with_log_volume_eV": -2.63, "hydrostatic_bulk_modulus_GPa": 182}, "structure": {"cell": {"a": 6.772, "b": 6.862, "c": 6.591}, "sites": [["Sn", "4k", 0, 0, 0.2468], ["Sb", "2b", 0.5, 0, 0], ["Sb", "2c", 0.5, 0, 0.5], ["O", "4i", 0, 0.2002, 0], ["O", "4j", 0, 0.1817, 0.5], ["O", "8o", 0.3045, 0, 0.2235]], "relaxed_in": "r²SCAN", "starting_structure": "a calculated one from the Alexandria database"}, "ground_state": {"method": "r²SCAN", "program": "dft", "energy_above_hull_meV_per_atom": 118, "band_gap_eV": 0.61, "band_gap_with_spin_orbit_eV": 0.61, "magnetic_order": "none"}, "notes_on_the_results": {"notes": ["With 2% less and more volume (steps of 0.02 in ln V), and the shape and atoms relaxed, the pressure changes by +3.84 and −3.46 GPa, which is a bulk modulus of 182 GPa. Each 1% of volume changes a by 0.41%, b by 0.41% and c by 0.17%.", "The r²SCAN gap changes by +35 meV when squeezed and by −30 meV when stretched, so dE/d ln V is −1.64 eV and dE/dP is 9.0 meV per GPa.", "The least direct gap changes by +54 meV when squeezed and by −51 meV when stretched, so its dE/d ln V is −2.63 eV and its dE/dP is 14.4 meV per GPa.", "The remaining notes are on the crystal's structure and ground state.", "At its size, the gap in r²SCAN is typically 20 to 40% too narrow, by our tests, and can be under half the real one."]}, "run_times": {"this_property": ["r²SCAN relaxation in a fixed cell, 6 runs (12 atoms, 256 k-points): from 8 s (1 step) to 16 s (6 steps) on 16 vCPUs (AMD EPYC), summing to 70 s.", "r²SCAN single point with band energies, 3 runs (12 atoms, 150 k-points, bands at 43 k-points): 13 to 14 s each on 4 vCPUs (AMD EPYC), summing to 41 s.", "Together these used 21 vCPU-minutes."]}}